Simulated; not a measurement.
{"formula": "Ba2In2Sn2As", "space_group": "C2/m", "property": "Mössbauer parameters", "of": {"nucleus": "119Sn"}, "method": {"name": "r²SCAN", "program": "dft", "known_error": "In our tests its isomer shifts missed 27 measured ones by 0.12 mm/s on average, and its splittings were typically a quarter off, and too large for tin(II)."}, "notes": ["The parameters are for atoms at rest. Velocities are for the γ ray of 23.87 keV. The splitting has the sign of eQVzz, for the excited level's tabulated quadrupole moment Q of −132 mb (Stone, IAEA, INDC(NDS)-0833, 2021).", "The isomer shift is against CaSnO₃ or SnO₂, from the density at the nucleus by a straight line that is fitted to the measured shifts of 27 sites. How well it ranks similar crystals hasn't been tested.", "Spin–orbit coupling is left out, which can move the gradients at and beside In and Sn. In our tests it moved some heavy elements' by next to nothing, and Bi's in Bi₂Se₃ by over half."], "structure": {"cell": {"a": 13.242, "b": 4.347, "c": 8.409, "beta": 107.59}, "sites": [["Ba", "4i", 0.4982, 0, 0.2747], ["In", "4i", 0.2128, 0, 0.1274], ["Sn", "4i", 0.2024, 0, 0.5754], ["As", "2a", 0, 0, 0]], "relaxed_in": "r²SCAN", "starting_structure": "a calculated one from the Alexandria database"}, "values": {"sites": {"Sn": {"isomer_shift_mm_per_s": 2.23, "quadrupole_splitting_mm_per_s": 1.56, "Vzz_1e21_V_per_m2": -18.4, "asymmetry": 0.38, "Vzz_axis": "at 65° to its shortest bond (to Sn)"}}}, "ground_state": {"method": "r²SCAN", "program": "dft", "energy_above_hull_meV_per_atom": 116, "magnetic_order": "none"}, "notes_on_the_results": {"notes": ["By Löwdin's projections, Sn's valence shell holds 1.45 s and 2.70 p electrons, of which the p orbital along the axis of Vzz holds 1.09 electrons, and the two across it 0.81 each on average. These counts move charge from anions to cations, so they compare only between sites with like neighbours, and to about 0.03 electron. In our tests such counts followed large changes of a gradient, but not always those of about 10%. In a few test crystals an s electron was worth about +3.6 mm/s of shift, and a p electron −0.4."]}, "run_times": {"this_property": ["r²SCAN single point with electric field gradients, 2 runs (7 atoms): 18 s (1,800 k-points) and 27 s (972 k-points) on 16 vCPUs.", "r²SCAN single point (7 atoms, 480 k-points): 25 s on 16 vCPUs (Intel Xeon).", "Together these used 19 vCPU-minutes."]}}